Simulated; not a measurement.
{"formula": "Er2HfS5", "space_group": "Pnma", "property": "relaxed structure and formation energy", "method": {"name": "r²SCAN", "program": "our DFT code", "known_error": "On compounds of trivalent lanthanides with 4f in the core in our tests, it missed measured volumes by 1.5% and five formation enthalpies by 0.1 eV per atom on average. Its competing phases and elements may have used any of our builds. Put on one zero, their energies agreed within 0.13 meV per atom in nine of ten, but about one magnetic run in fifty ended in another state."}, "notes": ["A learned potential took the relaxation's first steps, and DFT finished it. No distortion of lower symmetry was looked for, except any that an order of spins or orbitals brings, so the crystal may be unstable against one.", "The values with spin–orbit coupling rest on a further run, with no atom moved. All the others leave it out.", "The hull is built from a list of measured and predicted phases of these elements, in the same method. Most of those were relaxed by a learned potential and then loosely by DFT, which in a few left the potential's cell as it was.", "A label such as S1 counts that element's sites, in the structure's order.", "Our list of phases has no other structure of this formula, so none was compared.", "Er is calculated as trivalent, with its 4f electrons held in the core, so their moment and levels are left out. Its PAW file is pslibrary's, regenerated with an added f projector that was set by agreement with VASP.", "Holding 4f in the core leaves false steps in formation energy from one lanthanide to the next. The energy above the hull mostly cancels these steps. A frozen 4f shell overstates the lanthanides' contraction. In our r²SCAN tests against measured cells, insulators' volumes were typically 2% too large with Pr or Nd and 1 to 2% too small with Dy to Tm, against 0.5% too large with Y, La or Lu.", "The gap in r²SCAN is typically 20 to 30% too narrow, by our tests.", "Its values with spin–orbit coupling are our DFT code's without it, plus the changes that VASP finds in r²SCAN, since our DFT code can't add it with our PAW files that hold 4f electrons in the core."], "values": {"formation_energy_eV_per_atom": -2.156, "energy_above_hull_meV_per_atom": 25, "band_gap_eV": 1.59, "gap_is_direct": true, "least_direct_gap_eV": 1.59, "density_g_per_cm3": 7.05, "volume_Å3_per_atom": 19.83, "magnetic_order_without_4f_moments": "none", "formation_energy_with_spin_orbit_eV_per_atom": -2.147, "band_gap_with_spin_orbit_eV": 1.54, "least_direct_gap_with_spin_orbit_eV": 1.54, "dimensions_of_bonding": 3, "is_polar": false, "nearest_neighbours_Å": {"Hf–S": 2.5, "Er–S": 2.77}, "neighbours": {"Er": "8 S at 2.77 to 2.96 Å", "Hf": "7 S at 2.50 to 2.69 Å", "S1": "1 Hf at 2.58 Å and 4 Er (2 at 2.78 and 2 at 2.83 Å)", "S2": "1 Hf at 2.69 Å and 4 Er (2 at 2.83 and 2 at 2.96 Å)", "S3": "1 Hf at 2.69 Å and 4 Er (2 at 2.83 and 2 at 2.85 Å)", "S4": "2 Hf at 2.50 and 2.63 Å and 2 Er at 2.77 and 2.79 Å"}, "shortest_distances_of_other_pairs_Å": {"Er–Er": 3.78, "Hf–Hf": 3.98}, "lowest_mixture_of_other_formulas": [{"formula": "Er2S3", "space_group": "Ia-3", "share_of_atoms": 0.625, "formation_energy_eV_per_atom": -2.407, "structure_is_by_analogy": true}, {"formula": "HfS2", "space_group": "P-3m1", "share_of_atoms": 0.375, "formation_energy_eV_per_atom": -1.804, "structure_is_from": "the Materials Project"}], "energy_above_that_mixture_meV_per_atom": 25}, "structure": {"cell": {"a": 11.498, "b": 7.657, "c": 7.207}, "sites": [["Er", "8d", 0.1793, 0.003, 0.0191], ["Hf", "4c", 0.4951, 0.25, 0.0757], ["S", "4c", 0.2078, 0.25, 0.3081], ["S", "4c", 0.3193, 0.25, 0.8299], ["S", "4c", 0.497, 0.25, 0.4485], ["S", "8d", 0.0956, 0.036, 0.6598]], "relaxed_in": "r²SCAN", "before_relaxation": {"source": "a calculated one from the Materials Project", "space_group": "Pnma", "cell": {"a": 11.517, "b": 7.679, "c": 7.214}, "sites": [["Er", "8d", 0.1785, 0.0028, 0.0238], ["Hf", "4c", 0.4942, 0.25, 0.0754], ["S", "4c", 0.2075, 0.25, 0.3112], ["S", "4c", 0.3189, 0.25, 0.8321], ["S", "4c", 0.4972, 0.25, 0.4476], ["S", "8d", 0.0954, 0.0363, 0.6615]]}}, "notes_on_the_results": {"notes": ["Through its 8 S, Er shares faces with 4 Er, edges with 1 Er and 4 Hf, and corners with 6 Er and 2 Hf. Through its 7 S, Hf shares edges with 8 Er and 2 Hf, and corners with 4 Er.", "The formation energy is relative to hcp Er (taken without spin, though weak 5d moments would lower that metal by about 20 meV per atom in r²SCAN with 4f frozen), hcp Hf and orthorhombic S₈.", "The Er₂S₃ in the mixture lies 11 meV per atom below a measured form, which is in space group P2_1/m (COD 1526828).", "The relaxed crystal is itself among the listed phases, one from the Materials Project, and the Materials Project or the COD lists a sample in its space group.", "No moments survive from a start with parallel spins.", "The band gap is direct, at Γ.", "In VASP's r²SCAN, the gap with spin–orbit coupling is 1.55 eV, against 1.60 eV without it."]}, "run_times": {"relaxation_and_ground_state": ["The learned potential PET-OMat, first guess at the structure, which DFT may not use (32 atoms): 11 s on 4 vCPUs (AMD EPYC).", "Our DFT code, r²SCAN single point (32 atoms, 18 k-points, spin-polarised): 44 s on 4 vCPUs (Intel Xeon).", "Our DFT code, r²SCAN single point (32 atoms, 72 k-points): 15 s on 16 vCPUs (AMD EPYC).", "Our DFT code, r²SCAN relaxation (32 atoms, 18 k-points, 6 steps): 17 s on 16 vCPUs (AMD EPYC).", "Our DFT code, r²SCAN single point with band energies (32 atoms, 18 k-points, bands at 54 k-points): 26 s on 16 vCPUs (AMD EPYC).", "Our DFT code, r²SCAN single point with band energies (32 atoms, 18 k-points, bands at 4 k-points): 23 s on 4 vCPUs (Intel Xeon)."]}}